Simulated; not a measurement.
{"guest": "Pt", "face": "γ-TiAl(110)", "about": "Pt in place of Ti, from the face inwards. That bears on whether it gathers at the face of a growing film of TiAl, or is buried in it. The face was cut from the crystal with a = 2.81, c = 4.06 Å, with Al outermost. Its indices are those of the usual four-atom cell, whose a is √2 times that one. In r²SCAN+rVV10 a thinner clean slab has a lower magnetic state, which isn't used.", "method": "Plane-wave PAW DFT in VASP 6.6.1, with its usual datasets at 450 eV. rev-vdW-DF2 made the structures, from the proposals of the learned potential PET-MAD. RPBE, BEEF-vdW and r²SCAN+rVV10 are single points on those, with all lengths scaled to each one's own lattice. The face is an ideal one, in a small cell with no other defect, and energies are electronic unless they say otherwise. The slab is Al30Ti24, 11.2 Å thick with its lowest 18 atoms held, in a cell of 0.68 nm² by 24.7 Å. Its k-mesh is 3×3 for structures and 4×4 shifted for energies, which are extrapolated from a Gaussian smearing of 0.2 eV, and have a dipole correction. The slab's runs have no spin, and each state was tested for a magnet from one start in rev-vdW-DF2. Against rev-vdW-DF2's, lengths are +1.2% in RPBE, +0.4% in BEEF-vdW, +0.0% in r²SCAN+rVV10. The guest is counted from solid Pt, and the atom that it replaces from solid Ti, which needn't be in equilibrium with this compound.", "search": "One Ti atom was replaced in each of 2 of its planes. At each site, PET-MAD relaxed 32 starts up to 1.5 Å off the site, and DFT the lowest one or two that stayed within 2.4 Å of it and left the other atoms on theirs. Any structure in which whole planes of the film had slid was set aside, even if lower, since these values are for the unfaulted film. The guest may be lower between the atoms, on top of the face, or where a neighbour has filled the site, none of which is sought here, and nor is any barrier.", "known_errors": ["Our check against measurements, mostly quoted ones, had only lone atoms in pure metals, with no halogen and only two on a lattice site. It added the interstitials' zero-point energies. For the deepest H's energy against the enthalpy of solution in the bulk, in 14 cases (H), rev-vdW-DF2 was off by a mean 0.11 eV (24% of their mean size), and by 21% in the changes between them, which met our mark. The first figure is 42% in RPBE, 52% in BEEF-vdW and 23% in r²SCAN+rVV10. For the face's state against the deepest, beside the enthalpy of segregation, in 15 cases (C, S, Si and H), rev-vdW-DF2 was off by a mean 0.29 eV (23% of their mean size), and by 56% in the changes between them, which missed our mark. The first figure is 25% in RPBE, 25% in BEEF-vdW and 30% in r²SCAN+rVV10. Those on a lattice site were off by 0.70 eV (50%) and 0.75 eV (79%), against measurements that we had marked beforehand as weak.", "In random samples, the differences between a case's states and tops moved by a mean 0.01 eV (1% of their mean size) and at most 0.10 eV, in 174 cases, with two more k-points each way in rev-vdW-DF2. Lone atoms' formation energies then moved by a mean 0.01 eV (1% of their mean size) and at most 0.14 eV, in 171 cases. The Bader charges' grid wasn't tested.", "Our DFT code, a second code with its own datasets, differed on the energies between states and tops by a mean 0.02 eV (1% of their mean size) and at most 0.14 eV, in 122 cases, and in r²SCAN+rVV10 by a mean 0.02 eV (1% of their mean size) and at most 0.15 eV, in 122 cases. It didn't repeat the formation energies.", "On lattice sites, a larger slab moved those differences in rev-vdW-DF2 by a mean 0.11 eV (13% of their mean size) and at most 0.53 eV, in 18 cases, and the formation energies by a mean 0.09 eV (5% of their mean size) and at most 0.59 eV, in 20 cases.", "Between the atoms, a larger slab moved those differences in rev-vdW-DF2 by a mean 0.08 eV (4% of their mean size) and at most 0.37 eV, in 9 cases, and the formation energies by a mean 0.05 eV (4% of their mean size) and at most 0.20 eV, in 9 cases.", "With three times the starts, on the same potential, 1 of 119 states and 1 of 15 tops were new or over 0.05 eV lower."], "sites": [{"site_under_the_outermost_atoms_Å": 1.3, "the_guest_lies": "in the site", "formation_energy_eV": {"rev-vdW-DF2": -1.2, "RPBE": -1.24, "BEEF-vdW": -1.14, "r²SCAN+rVV10": -1.22, "range": "0.10 eV, 8% of their mean size", "signs": "agree"}, "energy_over_that_at_4.2_Å_eV": {"rev-vdW-DF2": -0.36, "RPBE": -0.36, "BEEF-vdW": -0.37, "r²SCAN+rVV10": -0.37, "range": "0.01 eV, 3% of their mean size", "signs": "agree"}, "in_rev-vdW-DF2": {"move_off_the_site_Å": 0.15, "height_over_the_clean_face's_outermost_atoms_Å": -1.17, "nearest_neighbours_Å": {"Al": [2.63, 2.63, 2.66, 2.66, 2.91, 2.91, 2.92, 2.92], "Ti": [2.83, 2.83, 2.87]}, "bader_charge_e": -2.62, "largest_move_of_a_film_atom_Å": 0.14, "it_and_its_neighbours_Å": "Pt 0.00 0.00 -1.17; Al 2.30 -0.61 -0.03; Al -2.30 0.61 -0.03; Al 1.44 1.94 -0.05; Al -1.44 -1.94 -0.05; Ti -0.93 2.66 -1.43; Ti 0.93 -2.66 -1.43; Ti 0.00 0.00 -4.04; Al 2.37 -0.66 -2.73; Al -2.37 0.66 -2.73; Al 1.47 1.99 -2.72; Al -1.47 -1.99 -2.72"}}, {"site_under_the_outermost_atoms_Å": 4.2, "the_guest_lies": "in the site", "formation_energy_eV": {"rev-vdW-DF2": -0.84, "RPBE": -0.88, "BEEF-vdW": -0.77, "r²SCAN+rVV10": -0.86, "range": "0.11 eV, 13% of their mean size", "signs": "agree"}, "in_rev-vdW-DF2": {"move_off_the_site_Å": 0.1, "height_over_the_clean_face's_outermost_atoms_Å": -4.06, "nearest_neighbours_Å": {"Al": [2.75, 2.75, 2.75, 2.76, 2.84, 2.84, 2.84, 2.85], "Ti": [2.78, 2.8, 2.8, 2.87]}, "bader_charge_e": -2.51, "largest_move_of_a_film_atom_Å": 0.11, "it_and_its_neighbours_Å": "Pt 0.00 0.00 -4.06; Al 2.33 -0.66 -2.76; Al 1.43 1.97 -2.77; Al -2.34 0.65 -2.76; Al -1.44 -1.97 -2.77; Ti 0.00 0.00 -1.27; Ti 0.93 -2.64 -4.17; Ti -0.94 2.64 -4.17; Al 2.33 -0.65 -5.53; Al 1.44 1.96 -5.52; Al -1.45 -1.96 -5.52; Al -2.34 0.65 -5.54; Ti -0.01 0.00 -6.92"}}], "run_times": ["rev-vdW-DF2 single points on a crystal at several volumes in VASP, 3 runs (1 to 2 atoms): 267 to 539 s each on 16 vCPUs (AMD EPYC, Intel Xeon).", "RPBE single points on a crystal at several volumes in VASP, 3 runs (1 to 2 atoms): 21 to 63 s each on 16 vCPUs (AMD EPYC).", "BEEF-vdW single points on a crystal at several volumes in VASP, 3 runs (1 to 2 atoms): 256 to 542 s each on 16 vCPUs (AMD EPYC, Intel Xeon).", "r²SCAN+rVV10 single points on a crystal at several volumes in VASP, 3 runs (1 to 2 atoms): 132 to 160 s each on 16 vCPUs (AMD EPYC).", "a search with the learned potential PET-MAD, 3 runs (54 atoms): 38 to 42 s each on 16 vCPUs (AMD EPYC, Intel Xeon).", "rev-vdW-DF2 relaxation of a slab in VASP, with the learned potential PET-MAD choosing the steps, 4 runs (54 atoms): 386 to 722 s each on 16 vCPUs (AMD EPYC, Intel Xeon).", "rev-vdW-DF2 single point on a slab in VASP, with Bader's charges by critic2, 3 runs (54 atoms): 651 to 791 s each on 16 vCPUs (AMD EPYC).", "RPBE, BEEF-vdW and r²SCAN+rVV10 single points on a slab in VASP, 3 runs (54 atoms): 2,292 to 2,913 s each on 16 vCPUs (AMD EPYC).", "rev-vdW-DF2 test for spin in VASP, 3 runs (54 atoms): 1,265 to 1,473 s each on 16 vCPUs (AMD EPYC)."]}